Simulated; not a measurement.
{"film": "amorphous In–Ga–Zn oxide (In:Ga:Zn = 2:1:2)", "defect": "one H in an oxygen vacancy", "method": "Plane-wave PAW DFT in VASP 6.6.1, with the potentials In_d, Ga_d_GW, Zn, O and H, at 450 eV, in a periodic amorphous cell of about 72 metal atoms, made self-consistent at the one k-point (¼, ¼, ¼). Each run begins with a rough one in PBEsol, which in a charged cell gives a BRMIX warning, as it starts from neutral atoms. Every run is a single point at a structure that r²SCAN relaxed in our DFT code, in a cell that a learned potential had quenched. A defect's structure is a minimum from a search about one site. It needn't be the lowest there, nor its charge the stable one. The cell has one defect for about 100 O, and a uniform background cancels any charge. Its O are matched to the perfect film's by the least movement, which also names any vacant site, and a distance from the defect is from the nearest of that site and its H. r²SCAN and LAK are meta-GGAs, and HSE06 is a screened hybrid. A shift is a core electron's binding energy, as XPS sees it, less its element's mean in the perfect cell. An initial-state shift has no hole, and is that of the depth of r²SCAN's 1s level, for the metals too. A shift with the hole comes from the cost in total energy of taking an electron from one atom's O 1s, In 3d, Ga 2p or Zn 2p shell and out of the cell, while the valence electrons relax, without spin, and the atoms and the other core electrons are held. That cost less the 1s level's depth is set against its mean over eight O, or two atoms of that metal, drawn at random from the perfect cell, and the difference is added to the initial-state shift. A defect's cell is aligned with the perfect one on the levels of the half of the atoms that lie furthest from the defect. The atoms described are any hydroxyl's O, the nearest metal to any H on metal and, where electrons are trapped, the nearby metal or pair of metals whose spheres gain most s electrons in r²SCAN. Beside an H, those must also match the metals that hold the electrons in our DFT code. If that leaves no O or no metal, the most changed one is added, which is that within 4 Å whose 1s level the defect moves most, up or down. In, Ga and Zn count as bonded to O within 2.65, 2.35 and 2.5 Å, and to H within 2.45, 2.2 and 2.25, and H to O within 1.3.", "film's_making": "The film is modelled by 7 cubic, periodic and stoichiometric cells of 161 atoms, with no surface and no hydrogen of their own. A learned potential cooled each from a melt, at 10 K/ps from 1,900 to 700 K, at no pressure. 1 more of this film's cells was dropped for beginning to crystallise. r²SCAN relaxed the cells to zero pressure, though a cube keeps a shear stress of about 1 GPa, and aged them: it put a vacancy (neutral, and +2) or a proton at each O, or a hydride beside each metal atom, relaxed, undid that and relaxed again, and kept any form that was over 0.04 eV lower with no O–O or metal–metal bond. A wider search can still find lower ones. A sputtered or ALD film isn't made so, and its structure may differ.", "known_errors": "An initial-state shift can have the wrong sign beside a defect: in our first 450 or so defects, r²SCAN's hole added 0.4 to 1.0 eV at a hydroxyl, and took 0.3 to 1.0 eV from a metal with trapped electrons, 0.2 ± 0.1 from a hydride's metal and 0.1 ± 0.2 from an O beside a vacancy. Beside a charged defect that was alone, with no free carriers, the shifts would be roughly 0.2 eV higher for each positive charge and lower for each negative one, which can be 100% of them, and that isn't added. The few drawn atoms leave the zero of the shifts with a hole unsure by about 0.04 eV, or 8% of a shift of 0.5 eV. In five defects' cells, a cutoff of 600 eV or four k-points moved r²SCAN's shifts by at most 0.01 eV, or 2% of their mean size. Between gases, such shifts were within about 5% of those of PySCF with all electrons, though each metal had only two or three gases. No larger cell was tried, and no second code has repeated a film.", "lab_check": "Against hydroxyls' measured O 1s shifts in eight crystalline hydroxides and oxyhydroxides, r²SCAN's were 14% (0.16 eV) off on average, mostly too small, which passes our bar of 25%. LAK's and HSE06's were 12% off. In amorphous InGaZnO₄, ZnGa₂O₄ and ZnAl₂O₄, seven separations of O 1s from a metal's line, less the same in that metal's own oxide, were 92% (0.23 eV) off in r²SCAN, which misses that bar, though the sources themselves scatter by 0.1 to 0.3 eV. The shifts of metal–metal bonds in GaSe and InSe had the right sign and were 33% too small, but are too few for a test. No shift at a vacancy or a hydride was checked.", "series": "XPS shifts: single H atoms in oxygen vacancies in amorphous In–Ga–Zn oxide (In:Ga:Zn = 2:1:2)", "cell": {"name": "cell 4, site 117", "atoms_with_no_defect": "In28 Ga14 Zn28 O91", "side_Å": 12.72, "film's_density_g/cm³": 6.03}, "charge": "−1", "hydrogen_is": "H on metal", "metals_about_the_vacant_site_in_the_perfect_film": "In2Zn2", "atoms_within_4_Å_of_the_defect_or_described_below,_by_their_numbers_in_this_cell,_xyz_in_Å": "the vacant site: 0.09 -0.18 0.32; H 160: 0.00 0.00 0.00; In 18: 0.30 1.10 -1.45; In 26: 1.39 -1.55 -0.80; O 153: 2.22 -1.37 1.06; Zn 56: -0.61 1.86 1.68; O 144: 0.28 -0.86 -2.47; O 90: -0.17 2.83 0.02; O 155: 2.65 0.40 -1.08; Zn 49: 0.95 0.58 3.01; Zn 47: -1.91 -0.97 2.40; O 87: -2.74 -0.62 -1.48; O 149: -2.32 -2.31 1.06; O 154: -2.38 0.92 2.21; O 111: -0.17 -0.95 3.52; O 81: -1.54 1.92 -2.31; O 109: 0.26 -3.44 -0.88; In 4: 3.66 0.24 0.77; O 79: 2.80 1.00 2.72; O 115: 1.24 2.19 -2.89; Zn 61: -1.39 -3.74 0.26; Zn 42: -1.82 3.32 -0.92", "about_this_form": ["In r²SCAN this form's highest filled level lies over the conduction edge or within 0.3 eV of it, so in a larger cell the band may take its electrons.", "Its H is bonded as at charge +1, and metals nearby trap the two further electrons. Except in Ga-rich films with no In, such forms nearly always lie over their site's form at +1 in HSE06, even with the Fermi level at the conduction edge.", "The film doesn't go back once this defect is undone, so its changes include a lasting rearrangement."], "atoms": [{"line": "O 1s of atom 154", "is": "the most changed O within 4 Å", "neighbours_(and_how_many_O_each_metal_has)": "Ga at 1.86 Å (4 O), Zn at 1.95 Å (4 O), Zn at 2.07 Å (2 O), In at 2.43 Å (6 O)", "from_the_defect_Å": 3.3, "in_the_perfect_film": "Ga at 1.83 Å (4 O), Zn at 1.94 Å (4 O), In at 2.28 Å (6 O)", "moved_from_there_Å": 0.15, "initial-state_shift_in_r²SCAN_eV": 0.66, "of_which_the_change_from_the_perfect_film_eV": 0.85, "shift_with_the_hole_eV": {"r²SCAN": 0.54, "LAK": 0.52, "HSE06": 0.51}}, {"line": "In 3d of atom 18", "is": "the nearest metal to an H on metal", "neighbours": "O at 2.05, 2.19, 2.21, 2.31 and 2.49 Å; H at 1.84 Å; nearest metal In at 2.94 Å", "from_the_defect_Å": 1.84, "in_the_perfect_film": "O at 2.11, 2.11, 2.13, 2.14 and 2.38 Å; nearest metal In at 3.03 Å", "moved_from_there_Å": 0.75, "initial-state_shift_in_r²SCAN_eV": -0.04, "of_which_the_change_from_the_perfect_film_eV": -0.31, "shift_with_the_hole_eV": {"r²SCAN": -0.2, "LAK": -0.22, "HSE06": -0.28}}, {"line": "Zn 2p of atom 56", "is": "a metal with a share of the trapped electrons", "neighbours": "O at 1.98 and 2.07 Å; nearest metal Zn at 2.41 Å", "from_the_defect_Å": 2.55, "in_the_perfect_film": "O at 1.94, 1.96, 2.03 and 2.08 Å; nearest metal In at 3.03 Å", "moved_from_there_Å": 2.26, "s_electrons_gained_in_r²SCAN": 0.17, "initial-state_shift_in_r²SCAN_eV": 1.18, "of_which_the_change_from_the_perfect_film_eV": 0.71, "shift_with_the_hole_eV": {"r²SCAN": 0.23, "LAK": 0.18, "HSE06": 0.14}}, {"line": "Zn 2p of atom 49", "is": "a metal with a share of the trapped electrons", "neighbours": "O at 1.92, 1.97 and 2.08 Å; nearest metal Zn at 2.41 Å", "from_the_defect_Å": 2.92, "in_the_perfect_film": "O at 1.90, 1.94, 2.08 and 2.08 Å; nearest metal Zn at 2.75 Å", "moved_from_there_Å": 1.2, "s_electrons_gained_in_r²SCAN": 0.07, "initial-state_shift_in_r²SCAN_eV": 0.42, "of_which_the_change_from_the_perfect_film_eV": 0.37, "shift_with_the_hole_eV": {"r²SCAN": -0.39, "LAK": -0.48, "HSE06": -0.48}}], "other_atoms_within_4_Å": {"columns": "the atom (and its neighbours), its distance from the defect in Å, its initial-state shift in r²SCAN, and the change in that from the perfect film, in eV", "rows": ["In 26 (5 O and 1 H, was 6 O) 2.19 -0.16 0.00", "O 153 (In3, was In3Zn) 2.55 -0.44 -0.53", "O 144 (In3, was In3Ga) 2.63 -0.38 -0.45", "O 90 (In2Zn2, was InZn2) 2.83 0.36 0.46", "O 155 (In3Zn) 2.89 -0.47 -0.06", "Zn 47 (4 O) 2.99 0.21 0.36", "O 87 (Ga2Zn, was InGa2) 3.18 -0.52 -0.53", "O 149 (Zn3) 3.30 -0.18 -0.28", "O 111 (In2Zn2) 3.30 0.05 -0.01", "O 81 (In2GaZn) 3.38 -0.15 -0.39", "O 109 (In2GaZn) 3.47 0.71 0.35", "In 4 (5 O, was 6 O) 3.62 0.01 0.01", "O 79 (InZn3) 3.81 0.01 0.19", "O 115 (In2Zn) 3.84 -0.50 0.05", "Zn 61 (4 O, was 5 O) 3.85 0.48 0.23", "Zn 42 (4 O) 3.90 -0.16 0.30"]}, "initial-state_shifts_in_r²SCAN_of_the_cell's_90_O": {"mean_change_from_the_perfect_film_of_the_12_within_4_Å_eV": -0.03, "greatest_eV": {"here": 0.91, "at_the_same_sites_in_the_perfect_film": 0.84}, "number_over_+0.8_eV": {"here": 2, "at_the_same_sites_in_the_perfect_film": 3}}, "rough_addition_to_the_shifts_beside_the_defect_if_it_were_alone,_with_no_background_or_free_carriers,_as_a_point_charge_in_the_film's_calculated_static_permittivity_eV": -0.2, "mean_seconds_for_one_hole_on_16_vCPUs,_with_the_last_two_starting_from_r²SCAN's_orbitals": {"the start in PBEsol": 227, "r²SCAN": 389, "LAK": 477, "HSE06": 2350}, "run_times": ["r²SCAN ground state, with core levels and field gradients, in VASP, 2 runs (161 atoms): 656 to 863 s each on 16 vCPUs (AMD EPYC, Intel Xeon).", "single points with a core hole in r²SCAN, then LAK, then HSE06, in VASP, 4 runs (161 atoms): 3,020 to 4,304 s each on 16 vCPUs (AMD EPYC, Intel Xeon).", "LAK ground state, with core levels and field gradients, in VASP (161 atoms): 662 s on 16 vCPUs (AMD EPYC).", "HSE06 ground state, with core levels and field gradients, in VASP (161 atoms): 2,909 s on 16 vCPUs (AMD EPYC)."]}